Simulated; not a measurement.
{"formula": "SrCuInTe3", "space_group": "P2_1/m", "property": "band gap", "method": {"name": "HSE06, without phonons or spin–orbit coupling, but for the values that name the coupling", "program": "dft", "known_error": "In our tests on 80 compounds of Cu or Ag, HSE06 missed the measured gap by 0.35 eV on average, and was usually too narrow."}, "notes": ["The change that spin–orbit coupling makes to the gap is from HSE06 made self-consistent with it.", "Coordinates of k are in the reciprocal axes of the conventional cell."], "values": {"band_gap_eV": 0.67, "gap_type": "indirect, but nearly direct", "valence_top_at": "Γ", "conduction_bottom_at": "zone-boundary point k = (0, 0, 0.5)", "least_direct_gap_eV": 0.7, "least_direct_gap_at": "zone-boundary point k = (0, 0, 0.5)", "band_gap_with_spin_orbit_eV": 0.59, "gap_type_with_spin_orbit": "indirect", "least_direct_gap_with_spin_orbit_eV": 0.69}, "structure": {"cell": {"a": 9.073, "b": 4.325, "c": 9.345, "beta": 103.49}, "sites": [["Sr", "2e", 0.1765, 0.25, 0.246], ["Cu", "2e", 0.061, 0.25, 0.5655], ["In", "2e", 0.6655, 0.25, 0.1501], ["Te", "2e", 0.1081, 0.25, 0.8617], ["Te", "2e", 0.566, 0.25, 0.8345], ["Te", "2e", 0.7698, 0.25, 0.4692]], "relaxed_in": "r²SCAN+rVV10", "starting_structure": "a calculated one from the Open Quantum Materials Database"}, "ground_state": {"method": "r²SCAN+rVV10", "program": "dft", "energy_above_hull_meV_per_atom": 84, "band_gap_eV": 0.19, "band_gap_with_spin_orbit_eV": 0.16, "magnetic_order": "none"}, "notes_on_the_results": {"notes": ["The coupling changes the ground state's gap by at most a third, and on average narrows its direct gaps by under a third of the least one, so the bands are taken not to be inverted by it."]}, "run_times": {"this_property": ["HSE06 single point with band energies, 6 runs (12 atoms): from 19 s (12 k-points, bands at 5 k-points) to 42 s (48 k-points, bands at 5 k-points) on 16 vCPUs (AMD EPYC), summing to 2.9 min.", "HSE06 single point, 3 runs (12 atoms): from 12 s (12 k-points) to 30 s (48 k-points) on 16 vCPUs (AMD EPYC), summing to 62 s.", "HSE06+SOC single point (12 atoms, 30 k-points): 2.7 min on 16 vCPUs (AMD EPYC).", "HSE06+SOC single point with band energies (12 atoms, 30 k-points, bands at 7 k-points): 2.5 min on 32 vCPUs (AMD EPYC).", "Together these used 3.1 vCPU-hours."]}}